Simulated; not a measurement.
{"formula": "CsKNbSe2S", "space_group": "C2/m", "property": "band gap", "method": {"name": "HSE06, without phonons or spin–orbit coupling, but for the values that name the coupling", "program": "dft", "known_error": "In our tests on 150 semiconductors to which it gave 1 to 4 eV, HSE06 missed the measured gap by 0.3 eV on average, and was up to about 1 eV too narrow in ionic ones."}, "notes": ["HSE06's band edges were sought on its k-mesh, at points where the ground state's bands lie at or near their edges, and where its own levels pointed to a narrower gap. So a place that symmetry doesn't fix is usually taken from those bands, and is only rough.", "Coordinates of k are in the reciprocal axes of the conventional cell."], "structure": {"cell": {"a": 14.17, "b": 7.22, "c": 10.293, "beta": 129.25}, "sites": [["Cs", "4i", 0.2121, 0, 0.8268], ["K", "4i", 0.4181, 0, 0.6531], ["Nb", "4i", 0.1124, 0, 0.1733], ["Se", "4i", 0.1139, 0, 0.4075], ["Se", "4i", 0.3134, 0, 0.2539], ["S", "4g", 0, 0.2595, 0]], "relaxed_in": "r²SCAN+rVV10", "starting_structure": "a calculated one from the Open Quantum Materials Database"}, "values": {"band_gap_eV": 1.74, "gap_type": "indirect", "valence_top_at": "zone-boundary point k = (0.5, 0.5, −0.5)", "conduction_bottom_at": "Γ", "least_direct_gap_eV": 2.02, "least_direct_gap_at": "near k = (0.12, 0.42, −0.17)", "band_gap_with_spin_orbit_eV": 1.74}, "ground_state": {"method": "r²SCAN+rVV10", "program": "dft", "energy_above_hull_meV_per_atom": 44, "band_gap_eV": 1.05, "magnetic_order": "none"}, "notes_on_the_results": {"notes": ["Spin–orbit coupling doesn't change the gap in r²SCAN on this structure, and so is taken not to change HSE06's.", "The remaining notes are on the crystal's structure and ground state.", "The crystal's relaxation began in space group P-1 with 12 atoms in the primitive cell, and ended within 0.03 Å of the higher symmetry of space group C2/m."]}, "run_times": {"this_property": ["HSE06 single point with band energies (12 atoms, 48 k-points, bands at 6 k-points): 35 s on 32 vCPUs (Intel Xeon).", "r²SCAN single point (12 atoms, 36 k-points): 39 s on 4 vCPUs (Intel Xeon).", "r²SCAN single point (12 atoms, 100 k-points): 15 s on 16 vCPUs (Intel Xeon).", "r²SCAN single point with band energies, 3 runs (12 atoms, 36 k-points): from 11 s (bands at 30 k-points) to 18 s (bands at 120 k-points) on 16 vCPUs (Intel Xeon), summing to 45 s.", "r²SCAN+SOC single point with band energies (12 atoms, 36 k-points, with a search for the band edges over many further k-points): 25 s on 16 vCPUs (Intel Xeon).", "Together these used 44 vCPU-minutes.", "Of these, the runs added for a study of the band edges with spin–orbit coupling (methods run: r²SCAN, r²SCAN+SOC) used 25 vCPU-minutes.", "A calculation may also rest on runs that weren't added for it."]}}